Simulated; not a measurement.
{"step": "Rh(PF3)2* → Rh(PF3)* + PF3*", "face": "Rh(111)", "about": "Part of a network of reactions for the thermal atomic layer deposition of Rh on itself. The slab was cut from the crystal at rev-vdW-DF2's lattice (a = 3.811 Å), and is 6.6 Å thick, with its lowest 50% of atoms held. In rev-vdW-DF2's tests of this slab with Cl, CO and an adatom, a finer k-mesh than the energies' moved an energy of adsorption by up to 0.01 eV (0.6%), a wider cell (where the site was the same) by 0.04 eV (2.1%), and more held layers by 0.06 eV (3.0%), where the percentages are of those energies' mean size. The clean slab has no moment in rev-vdW-DF2, but r²SCAN+rVV10 has a magnetic state that is 3 meV an atom lower, which isn't used.", "method": "Plane-wave PAW DFT in our DFT code. rev-vdW-DF2 made the structures and vibrations, from starts that learned potentials proposed, and r²SCAN+rVV10, optB88-vdW and RPBE are single points on those structures. optB88-vdW is close kin to rev-vdW-DF2, so their agreement shows little, and RPBE has no dispersion, so it binds large fragments too weakly. A star marks what is adsorbed. Each fragment is alone in its cell on a clean face, where a film that grows is crowded and rough. Energies are electronic, with no zero-point energy unless they say so. The slab is Rh64, with its lowest 32 atoms held, in a cell of 1.01 nm² by 25 Å, with a dipole correction. Its k-mesh is 2×2 shifted for structures and 3×3 shifted for energies, which are extrapolated from a Gaussian smearing of 0.2 eV. Each energy had a search for lower electronic states. rev-vdW-DF2's also tested for a magnet, and the other methods have spin only where it found one. Wavenumbers are with the slab held still, so by the reduced mass the stretch of a bond to one of its atoms is too low, by up to about half where that atom is much the lighter. Reactants and products are each at their lowest found, and apart, from runs that aren't among those timed here. Atoms count as bonded within 1.22 times the sum of their covalent radii plus 0.1 Å, and hollows of different stacking aren't told apart.", "search": "The learned potential PET-MAD began 18 scans and 40 guesses with the bonds half made, and refined the lowest, which it also tried at 24 other places. Another learned potential climbed from 32 copies of the lowest tops. DFT tried 4 of the lowest paths, and a lower one may exist. Moves between sites and conformers are taken to be faster than the step. One calculator jumped between all these structures, which is the likely cause of any warning on its trajectory's energy.", "known_errors": ["Against 15 barriers of small molecules on Ru, Rh, Ir and NiAl, derived from measurements (three are those of functionals that match molecular beams, one of them RPBE), the mean absolute error was 0.41 eV (46% of the mean size) in rev-vdW-DF2, 0.50 (55%) in r²SCAN+rVV10, 0.35 (39%) in optB88-vdW and 0.16 (18%) in RPBE. On average rev-vdW-DF2 put the 7 from the gas 0.56 eV (77%) too low, the 5 splittings on the surface 0.29 eV (31%) too low and the 3 recombinations 0.28 eV (22%) too high. In rev-vdW-DF2, 29 differences between them of over 0.2 eV (0.87 on average) were 58% off, and 86% had the right sign. So rev-vdW-DF2 missed our pass mark (0.2 eV and 25%, with differences under 50% off and 85% right in sign). RPBE met it. Trends between faces are barely tested. No measured case had a halogen, a precursor or a large ligand, or was on Mo or a silicide.", "In all 26 whole reactions that were checked against tabulated enthalpies (of metal halides, carbonyls and RuO₄), all four methods put the way from the gaseous precursor to the film too far uphill, by a mean 1.6 to 1.9 eV a molecule (47% to 57% of the mean size). Their spread doesn't show this error, and how it's shared among the steps is unknown.", "A random 162 steps were searched again on PET-MAD alone, about three times as hard and from another seed. In rev-vdW-DF2 its top was over 0.1 eV lower (about 14% of a typical barrier) in 24, and that much higher in 11. Only 10 of the lower ones were converged saddles that lead to the products, and those were at most 0.5 eV lower.", "As a test of the program alone, VASP made r²SCAN+rVV10 single points on the same structures for 1099 steps of smaller fragments without spin. Its barriers differed from our DFT code's by a mean 0.004 eV (0.6% of their mean size), and by at most 0.03."], "reaction_energy_eV": {"rev-vdW-DF2": -0.05, "r²SCAN+rVV10": -0.13, "optB88-vdW": -0.03, "RPBE": -0.02, "range": "0.11 eV, of values near zero (0.10 eV without RPBE)", "signs": "too near zero to tell"}, "in_rev-vdW-DF2": {"apart": {"Rh(PF3)2*": "Rh to 3 Rh", "Rh(PF3)*": "Rh to 3 Rh", "PF3*": "P to 1 Rh"}, "along_the_path": {"before": {"eV_against_the_top_on_the_structures_mesh": -0.13, "parting_Rh1–F5_Å": 2.61, "bonded": "Rh to 3 Rh; P to 1 Rh"}, "after": {"eV_against_the_top_on_the_structures_mesh": -0.15, "parting_Rh1–F5_Å": 3.18, "bonded": "Rh to 3 Rh; P to 1 Rh"}}, "at_the_top": {"bonds_to_the_slab_Å": {"Rh1–Rh(s)": [2.45, 2.54, 3.01, 3.02], "P3–Rh(s)": [2.13]}, "own_bonds_Å": {"F2–P3": 1.58, "P3–F4": 1.58, "P3–F5": 1.59, "Rh1–P7": 2.15, "F6–P7": 1.58, "P7–F8": 1.58, "P7–F9": 1.58}, "bader_charge_e": 0.06, "bader_charges_e": {"Rh1": -0.01, "F2": -0.8, "P3": 2.45, "F4": -0.8, "F5": -0.8, "F6": -0.8, "P7": 2.41, "F8": -0.8, "F9": -0.79}, "work_function_eV": {"clean": 5.43, "with_it": 5.62}, "d_band_centre_of_the_bonded_atoms_when_clean_eV": -1.77, "largest_move_of_a_slab_atom_Å": 0.21, "wavenumbers_cm-1": "27i 21 25 37 39 41 48 82 141 185 186 187 193 209 259 339 343 345 349 485 496 764 793 803 810 824 830", "structure_Å": "Rh1 0.00 0.00 2.03; F2 -4.22 -2.58 3.09; P3 -2.84 -2.40 2.34; F4 -2.03 -3.50 3.12; F5 -2.34 -1.14 3.19; F6 2.70 -1.19 3.35; P7 1.66 0.00 3.40; F8 2.71 1.18 3.34; F9 1.42 0.00 4.96; Rh(s) -0.06 -2.29 0.06; Rh(s) -1.49 -0.01 -0.04; Rh(s) 1.34 -0.02 -0.02; Rh(s) -0.08 2.29 0.07; Rh(s) -2.78 -2.35 0.21"}}, "run_times": ["a search for a fragment's poses with the learned potential PET-MAD (73 atoms): 970 s on 16 vCPUs (AMD EPYC).", "a search for a step's saddles with the learned potential PET-MAD (73 atoms): 1,708 s on 16 vCPUs (AMD EPYC).", "rev-vdW-DF2 search for a saddle and its ends in our DFT code, with the learned potential PET-MAD choosing the steps, 3 runs (73 atoms): 249 to 2,237 s each on 16 vCPUs (AMD EPYC).", "rev-vdW-DF2 relaxation of a slab in our DFT code (64 atoms): 27 s on 16 vCPUs (AMD EPYC).", "rev-vdW-DF2 single point on a slab in our DFT code, with a search for lower electronic states, 3 runs (64 to 73 atoms): 18 to 495 s each on 16 vCPUs (AMD EPYC).", "r²SCAN+rVV10 single point on a slab in our DFT code, with a search for lower electronic states, 2 runs (64 to 73 atoms): 101 to 189 s each on 16 vCPUs (AMD EPYC).", "optB88-vdW single point on a slab in our DFT code, with a search for lower electronic states, 2 runs (64 to 73 atoms): 40 to 61 s each on 16 vCPUs (AMD EPYC).", "RPBE single point on a slab in our DFT code, with a search for lower electronic states, 2 runs (64 to 73 atoms): 29 to 54 s each on 16 vCPUs (AMD EPYC).", "searches for saddles and their ends with a learned potential, and not DFT (73 atoms): 26 s on one shared H100.", "rev-vdW-DF2 force constants of an adsorbate by finite differences in our DFT code, 2 runs (73 atoms): 377 to 513 s each on 16 vCPUs (AMD EPYC)."]}